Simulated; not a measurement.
{"formula": "Ag3(NO3)2(N3)", "space_group": "Cmc2_1", "property": "Seebeck coefficient against doping and temperature", "of": {"carriers": "electrons"}, "method": {"name": "Boltzmann equation at a constant relaxation time, on r²SCAN's bands with spin–orbit coupling", "program": "The DFT code and BoltzTraP2 26.3.1", "known_error": "In our only tests with gaps over 1 eV in r²SCAN, on three oxides and TiCoSb, whose gaps reach 2.2 eV, it fell short of all 14 measured coefficients, typically by a third. Our checks add no k-points between the lines that a note describes, so a value can occasionally be off by several times what they show, above all where many bands cross near an edge, as in a supercell."}, "notes": ["Each mass is that of one parabolic band with as many electrons and the same conductivity or Seebeck coefficient.", "The values without an axis are for grains of all orientations side by side.", "While one sign of carrier conducts, the coefficient depends on how the relaxation time changes with energy, and not on its length. The second set of values has scattering in proportion to the density of states, which in doped crystals missed measurements by more, nearly always falling short, and sometimes had the wrong sign.", "The highest power factor is sought among the dopings of 10¹⁷ to 10²¹ per cm³ that give the coefficient the carriers' own sign, and leave the Fermi level within 0.5 eV of the gap.", "Doping only moves the Fermi level in the static crystal's bands, which is crude at 10²¹ per cm³. Phonon drag and polarons are left out, and whether the crystal can be so doped or so heated isn't calculated.", "The remaining notes are on the crystal's structure and ground state.", "r²SCAN makes azides too stable beside N₂. So an azide can seem stable though the real one would release energy by giving off N₂.", "r²SCAN puts Cu's and Ag's filled d levels too high, so such a compound's gap is typically 0.8 to 1.5 eV too narrow, and can close."], "values": {"net_doping_per_cm3": [1e+18, 1e+19, 1e+20, 1e+21], "seebeck_coefficient_microvolt_per_K": {"300 K": [-656, -458, -263, -96], "600 K": [-736, -537, -340, -150], "900 K": [-771, -572, -374, -177]}, "seebeck_coefficient_with_scattering_by_density_of_states_microvolt_per_K": {"300 K": [-622, -424, -230, -56], "600 K": [-692, -494, -296, -106], "900 K": [-731, -532, -334, -138]}, "seebeck_coefficient_by_axis_microvolt_per_K": {"a": {"300 K": [-636, -438, -253, -150], "600 K": [-777, -579, -384, -198], "900 K": [-813, -615, -417, -218]}, "b": {"300 K": [-644, -446, -250, -81], "600 K": [-723, -524, -327, -142], "900 K": [-763, -565, -367, -172]}, "c": {"300 K": [-663, -465, -268, -98], "600 K": [-737, -538, -341, -149], "900 K": [-769, -571, -372, -174]}}, "conductivity_over_relaxation_time_1e18_per_ohm_m_s": {"300 K": [0.013, 0.13, 1.3, 12], "600 K": [0.011, 0.11, 1.1, 10], "900 K": [0.0093, 0.093, 0.92, 8.4]}, "conductivity_over_relaxation_time_by_axis_1e18_per_ohm_m_s": {"a": {"300 K": [0.0018, 0.018, 0.16, 1.7], "600 K": [0.0018, 0.018, 0.18, 2.0], "900 K": [0.0018, 0.018, 0.18, 1.9]}, "b": {"300 K": [0.01, 0.1, 1.0, 8.1], "600 K": [0.0082, 0.081, 0.8, 6.9], "900 K": [0.0064, 0.064, 0.63, 5.6]}, "c": {"300 K": [0.026, 0.26, 2.6, 25], "600 K": [0.024, 0.24, 2.4, 22], "900 K": [0.02, 0.2, 1.9, 18]}}, "fermi_level_above_the_conduction_band_bottom_eV": {"300 K": [-0.14, -0.08, -0.01, 0.09], "600 K": [-0.32, -0.21, -0.08, 0.06], "900 K": [-0.54, -0.36, -0.18, 0.02]}, "conductivity_mass_in_electron_masses": {"300 K": [2.2, 2.2, 2.2, 2.4], "600 K": [2.5, 2.5, 2.5, 2.7], "900 K": [3.0, 3.0, 3.1, 3.3]}, "seebeck_mass_in_electron_masses": {"300 K": [3.5, 3.5, 3.5, 3.4], "600 K": [3.3, 3.3, 3.2, 3.1], "900 K": [2.9, 2.9, 2.8, 2.6]}, "highest_power_factor_over_relaxation_time_1e10_W_per_m_K2_s": {"300 K": 11, "600 K": 24, "900 K": 26}, "doping_at_that_power_factor_per_cm3": {"300 K": 4e+20, "600 K": 8e+20, "900 K": 9e+20}, "seebeck_coefficient_at_that_power_factor_microvolt_per_K": {"300 K": -145, "600 K": -168, "900 K": -187}, "gap_of_these_bands_eV": 2.41}, "structure": {"cell": {"a": 13.205, "b": 5.857, "c": 9.278}, "sites": [["Ag", "4a", 0, 0.0774, 0], ["Ag", "8b", 0.1374, 0.4087, 0.4387], ["N", "4a", 0, 0.2939, 0.5876], ["N", "4a", 0, 0.3234, 0.713], ["N", "4a", 0, 0.3585, 0.8378], ["N", "8b", 0.1979, 0.1288, 0.1697], ["O", "8b", 0.1122, 0.1676, 0.2238], ["O", "8b", 0.2016, 0.0614, 0.0399], ["O", "8b", 0.2235, 0.3416, 0.7399]], "relaxed_in": "r²SCAN", "starting_structure": "a measured one from the Crystallography Open Database"}, "ground_state": {"method": "r²SCAN", "program": "dft", "energy_above_hull_meV_per_atom": 168, "magnetic_order": "none"}, "notes_on_the_results": {"notes": ["The bands have a gap of 2.41 eV, against a gap of 2.45 eV without spin–orbit coupling.", "Within 0.3 eV of their bottom, the conduction bands have minima at a point near k = (0, 0.47, 0) (2 valleys), at the zone-boundary point k = (0.5, 0.5, 0) (one valley, in one spin–orbit branch, 0.13 eV higher) and at the zone-boundary point k = (0.5, 0.5, 0) (2 valleys, in one spin–orbit branch, 0.13 eV higher). Here k is in the reciprocal axes of the conventional cell. Valleys with a barrier of under 15 meV between them count as one. Where the coupling parts the spins, a valley that is named for a point may lie beside it. Where two bands cross, the interpolation can make the crossing look like a valley.", "The sums count the calculated bands' states within 1.2 eV of the band edges, with BoltzTraP2's limit on the Fermi function's argument (fd._FD_XMAX) set to 60. For the second set, our script finds the mean squared velocity at each energy in bins of 0.005 meV, on up to eight randomly shifted k-meshes.", "BoltzTraP2 interpolated the bands from 446 k-points that symmetry leaves distinct, and misses further points near the edges by about 1 meV. The crystal's lattice planes lie up to 9.3 Å apart, so each k-point near a band edge was put on a line of 12 across the zone, at right angles to those planes. As a check, the sums were repeated with lines of half as many, and with a Fourier series that is smoother from one line to the next, each time with other random shifts. That changes the given tables of Seebeck coefficients and conductivities by 3% or less, with a coefficient's size taken as at least 86 μV/K and at most 500."]}, "run_times": {"this_property": ["r²SCAN+SOC single point with band energies, 3 runs (28 atoms, 45 k-points): from 49 s (bands at 21 k-points) to 4.3 min (bands at 139 k-points) on 16 vCPUs, summing to 6.8 min.", "r²SCAN+SOC single point with band energies, 2 runs (28 atoms, 45 k-points, bands at 148 k-points): 2.3 to 3.2 min each on 16 vCPUs (Intel Xeon).", "BoltzTraP2, band interpolation and Boltzmann transport, 3 runs (28 atoms, 32 bands): from 29 s (446 irreducible k-points) to 34 s (270 irreducible k-points) on 4 vCPUs (AMD EPYC), summing to 94 s.", "BoltzTraP2, band interpolation and search for valleys (28 atoms, 32 bands, 156 irreducible k-points): 3 s on 4 vCPUs (AMD EPYC).", "Together these used 3.4 vCPU-hours."]}}